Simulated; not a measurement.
{"formula": "TbB4", "space_group": "P4/mbm", "property": "the elastic constants, and the bulk, shear and Young's moduli", "method": {"name": "small strains, starting from the crystal as relaxed in r²SCAN+D3", "program": "our DFT code", "run_in": "r²SCAN+D3", "as_run": ["Our DFT code strained the relaxed crystal, in r²SCAN+D3."], "in_general": "The cell is strained slightly along each independent direction, its atoms are relaxed, and the elastic constants are read from the stresses, in the ground state's own method and magnetic order. The moduli are Hill's means for a dense polycrystal at 0 K. They say how a perfect crystal gives at first, and nothing of when it yields or breaks. Our DFT code, VASP or ABINIT gives the forces and stresses, and our own scripts fit the constants to them. Outside our DFT code they also relax the atoms, and they correct VASP's stress for its cutoff.", "caveats": ["Our PAW files hold the 4f electrons of Tb in the core, as those of a trivalent ion, so its 4f moments and levels are left out unless a method treats that shell by name."]}, "notes": ["Our DFT code strained the relaxed crystal, in r²SCAN+D3."], "values": {"bulk_modulus_in_GPa": 190, "shear_modulus_in_GPa": 158, "Young's_modulus_in_GPa": 371}, "structure": {"cell": {"a": 7.085, "c": 4.008}, "sites": [["Tb", "4g", 0.1821, 0.6821, 0], ["B", "4e", 0, 0, 0.2033], ["B", "4h", 0.4127, 0.9127, 0.5], ["B", "8j", 0.0387, 0.1757, 0.5]], "relaxed_in": "r²SCAN+D3", "starting_structure": "a measured one from the Crystallography Open Database"}, "notes_on_the_results": {"notes": ["Elastic constants in GPa (atoms relaxed under strains of about 2%, x along a and y in the plane of a and b): C₁₁ = 476, C₁₂ = 76.5, C₁₃ = 35.0, C₃₃ = 468, C₄₄ = 123, C₆₆ = 144.", "A polycrystal, by Hill's mean: bulk modulus 190 GPa, shear modulus 158 GPa, Young's modulus 371 GPa, Poisson's ratio 0.17."]}, "run_times": {"this_calculation": ["Our DFT code, r²SCAN+D3 relaxation in a fixed cell for the elastic constants, 4 runs (20 atoms, 1,700 k-points): from 2.2 min (5 steps) to 5.6 min (6 steps) on 16 vCPUs, summing to 15 min."]}}